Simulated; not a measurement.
{"formula": "BaTe2", "space_group": "I4/mcm", "property": "point defect", "of": {"defect": "F on Te's site"}, "method": {"name": "DD-RSH-CAM supercell at one k-point, with the atoms held where r²SCAN+rVV10 left them after a search in PBEsol, and corrected for its size", "program": "VASP 6.6.1, with our DFT code for the band gap and the permittivities, and pydefect 0.10.1 for the correction", "known_error": "Seventeen donors' levels were 0.19 eV from measured ones on average, but the six deeper than 0.1 eV were 0.4 off and the worst 1.7."}, "notes": ["Charges from +1 to −1 were calculated, in a supercell of 48 atoms whose images lie 13.5 Å apart. There, at one mean-value k-point, away from Γ, VASP relaxed nine defect structures with PBEsol, and then, with r²SCAN+rVV10, the best at each charge that the defect held. A relaxation stops, often at its first step in the second functional, once it is predicted to gain under 4 meV more in the first or 8 meV in the second, and that gain is counted. One that runs out of steps may have up to 50 meV left. The size correction (after Kumagai and Oba) uses a static permittivity of 9.6 to 11.8 by axis.", "Only the nearest neighbours are listed, so longer bonds may be left out.", "The remaining notes are on the crystal's structure and ground state.", "Without spin–orbit coupling, a narrow gap in r²SCAN+rVV10 of a compound of Sb, Te, Hg or Tl can be too wide as well as too narrow."], "caution": "Some of these results are doubtful; see the notes after them.", "structure": {"cell": {"a": 7.204, "c": 8.925}, "sites": [["Ba", "4a", 0, 0, 0.25], ["Te", "8h", 0.1368, 0.6368, 0]], "relaxed_in": "r²SCAN+rVV10", "starting_structure": "a calculated one from the Materials Project"}, "values": {"host_band_gap_eV": 1.33, "stable_charges": null, "transition_levels": [{"charges": "0/-1", "above_valence_band_eV": null, "below_conduction_band_eV": null}]}, "ground_state": {"method": "r²SCAN+rVV10", "program": "our DFT code", "energy_above_hull_meV_per_atom": 0, "magnetic_order": "none"}, "notes_on_the_results": {"notes": ["VASP then ran DD-RSH-CAM on two of the defect's structures and on the perfect cell, with the atoms held. Those are the states that were stable in r²SCAN or might become so, and the hybrid hasn't tested any other charge. The valence-band top is the perfect cell's highest level, moved by r²SCAN's step from its k-point to the true top, and the gap of 1.3 eV is DD-RSH-CAM's by our DFT code. These values leave out spin–orbit coupling, which narrows the ground state's gap by 0.05 eV. DD-RSH-CAM's share of exact exchange falls from 100% at short range to 13% at long range, which is the inverse of the crystal's electronic permittivity, and is half way between at 0.4 Å.", "As the Fermi level rises through the gap, the defect's charge seems to go from 0 to −1. (0/−1) isn't settled, and came out shallow: no deeper state of its hole was found, and a hydrogen-like model with a calculated band mass of 0.39 free-electron masses binds it by roughly 0.044 eV. No positive state was found to be stable in the gap.", "Counting from the valence-band top, the study from r²SCAN+rVV10's energies, in HSE06's gap of 1.1 eV, has (0/−1) shallow, about 0.044 eV from the valence-band top by a hydrogen-like model. Not all of that study's levels are settled.", "At a charge of −1, it has 2 Ba at 2.45 Å, where Te had 1 Te at 2.79 Å (of which 1 Te is now 3.42 Å away), and lies 1.6 Å off the site.", "In DD-RSH-CAM some of the charge is in a band at a charge of 0, so that state is left out.", "These further numbers aren't settled. A state at a charge of 0 isn't counted, since some of the charge is in a band. If it is counted, then by DD-RSH-CAM's own states, at 0 and −1, (0/−1) lies 0.15 eV inside the valence band. The energy of so spread a hole depends on the cell. At its one k-point, the perfect crystal's highest filled level lies 0.47 eV below the valence-band top, and the hole gains up to 0.20 eV by exchange with itself.", "The study in r²SCAN has this doubt. By a count of its electrons it could be a donor, but no run at a positive charge gave a state that is counted. r²SCAN's valence band lies above HSE06's, and may cover a donor level. So any level near that band may be wrong, and a positive charge may be stable.", "The remaining notes are on the crystal's structure and ground state.", "Learned potentials relaxed some other structures of this formula and put them higher, and DFT didn't calculate them, so one may still be lower."]}, "run_times": {"this_property": ["Our DFT code, r²SCAN DFPT permittivity and Born charges with their ground state (6 atoms, 75 k-points, 7×7×7 k-mesh for the density and further k-points of its own for the field's response): 83 s on 4 vCPUs (AMD EPYC).", "Our DFT code, RPA@r²SCAN dielectric matrix at one q-point with its ground state (6 atoms, 4 k-points, 966 empty bands, 150 eV screening cutoff): 23 s on 16 vCPUs (AMD EPYC).", "Our DFT code, DD-RSH-CAM single point (6 atoms, 75 k-points): 48 s on 16 vCPUs (AMD EPYC).", "Our DFT code, DD-RSH-CAM's screened stand-in single point with band energies (6 atoms, 75 k-points, bands at 5 k-points): 80 s on 16 vCPUs (AMD EPYC).", "Our DFT code, r²SCAN single point, 2 runs (6 atoms): 7 s (75 k-points) and 7 s (192 k-points) on 4 vCPUs (AMD EPYC).", "Our DFT code, r²SCAN single point with band energies, 3 runs (6 atoms, 5×5×5 k-mesh): from 7 s (bands at 11 k-points) to 12 s (bands at 59 k-points) on 4 vCPUs (AMD EPYC), summing to 27 s.", "Our DFT code, HSE06 single point with band energies (6 atoms, 75 k-points, bands at 5 k-points): 80 s on 16 vCPUs (AMD EPYC).", "Our DFT code, r²SCAN DFPT Γ-point phonons, permittivity and Born charges with their ground state (6 atoms, 75 k-points, 7×7×7 k-mesh for the density and further k-points of its own for the field's response): 44 s on 16 vCPUs (AMD EPYC).", "pydefect, finite-size charge corrections, 9 runs: 2 to 3 s each on 4 vCPUs, summing to 19 s.", "Its runs, timed or not, include those on the perfect crystal, and the semilocal search for the defect's structures."]}}